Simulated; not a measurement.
{"reaction": "Be(NEt2)2 → Be(NHEt)(NEt2) + C2H4", "what": "Loss of an alkene from NEt2 in bis(diethylamido)beryllium, in the gas", "ligands": {"NEt2": "diethylamido", "NHEt": "ethylamido"}, "about": "Each species is calculated as one uncharged molecule in vacuum, in its lowest form found, whatever its form in a real solid, liquid or vapour. Molecules are chosen to fill series, and some have never been made.", "series": ["Loss of an alkene from NEt2 in M(NEt2)2, in the gas", "Loss of an alkene from X in BeX2, in the gas"], "method": {"program": "The DFT code, in Gaussian basis sets, with all electrons and scalar relativity (X2C).", "structures": "Shapes, conformers and spins were searched with the learned potential OrbMol-v2. The lowest few of each spin were then relaxed in PBE0-D3(BJ), which also gave the harmonic vibrations. That used x2c-TZVPPall on C and H, and the energies' basis on other atoms.", "energies": "Single points on those structures, each with a search for lower electronic states, in x2c-TZVPPall (quadruple zeta from K on) with added diffuse functions, and with no counterpoise correction. Open shells are unrestricted, and so is a singlet where that lowers it. Each species has the spin that is lowest in ωB97M-V, which is the main method. ωB97M(2) is a double hybrid.", "CCSD(T)": "On restricted Hartree–Fock orbitals, in x2c-TZVPPall, plus MP2's change on going to x2c-QZVPPall with added diffuse functions. Hf to Hg instead have cc-pwCVTZ-PP and cc-pwCVQZ-PP, with core potentials. The valence is correlated, with any shells just under it, and the rest is frozen. It isn't extrapolated to a complete basis.", "thermal_terms": "An ideal gas at 1 bar, of rigid rotors with PBE0-D3(BJ)'s unscaled harmonic vibrations. The entropy of modes under about 100 cm⁻¹ is damped by Grimme's formula. Only one conformer counts, so entropies and free energies of floppy molecules are rough. All the methods share these terms, and the spin–orbit shift.", "charges_and_bond_orders": "Intrinsic charges and spin populations come from the DFT code's own form of intrinsic atomic orbitals, and bond orders are Wiberg–Mayer indices in similar orbitals.", "spin_orbit_coupling": "Only degenerate radicals' first-order lowering is counted, from their PBE0 orbitals, or for a free atom from the DFT code's built-in PBE atom."}, "check_against_measurements": "This kind of step is unchecked, as the check had no such case. On 16 measured enthalpies of reductive elimination (of H2, CH4, SiH4 or a halogen, mostly from groups 13 and 14), ωB97M-V is off by a mean of 11 kJ/mol (3.7%), and passes the marks that were set beforehand.", "check_of_the_search": "Of 139 random reactions that were searched again, with 2.5 times the effort and other random starts, 0 of 263 species and 2 of 32 saddles came out over 4 kJ/mol lower. The largest fall in a barrier was 41 kJ/mol (13%). The reaction enthalpies moved by a mean of 0.1 kJ/mol (0.04%). That leaves out 1 whose repeat hadn't ended.", "products_less_reactants": {"enthalpy_at_298_K_kJ_per_mol": {"ωB97M-V": 76.1, "PBE0-D3(BJ)": 90.6, "r²SCAN-D4": 81.3, "ωB97M(2)": 78.7, "CCSD(T)": 73.5}, "agreement": "The 5 values agree on its sign. They span 17 kJ/mol, or 22% of ωB97M-V's.", "its_parts_kJ_per_mol": {"ωB97M-V electronic energy": 86.2, "spin–orbit shift": 0.0, "PBE0-D3(BJ) zero-point energy": -13.2, "heating to 298 K": 3.1}, "PBE0-D3(BJ)_entropy_at_298_K_J_per_mol_K": 159, "ωB97M-V_Gibbs_energy_at_1_bar_kJ_per_mol": {"298 K": 29, "500 K": -5, "700 K": -39}, "D3(BJ)_dispersion's_part_of_PBE0's_value_kJ_per_mol": 12.2}, "barrier": {"path": "One step, in the reactant's spin, in which a hydrogen moves from the alkyl group's second carbon to the ligand's donor atom, whose bond to that group breaks. No other mechanism was searched, and one may be faster.", "search": "It's the lowest found in 48 tries with the learned potential OrbMol-v2, refined in PBE0-D3(BJ). Only the potential's own saddle, which lies close by, was followed downhill to both sides.", "check_against_measurements": "This kind of step is unchecked, as the check had no such case. A check on 9 measured activation energies (of β-hydride elimination from alkyls of B, Al and Ga, and of the decay of SiH4, Si2H6 and GeH4) missed its marks, as only 5 gave a saddle in PBE0. With ωB97M-V added for such saddles, 9 of the same cases give one, and ωB97M-V is off by a mean of 10 kJ/mol (6.3%), and most on Si2H6, whose saddle lies under its products. Its changes between like molecules are 83% off, and too few are clear for a verdict.", "from_the_separate_reactants_to_the_saddle_without_tunnelling": {"enthalpy_at_298_K_kJ_per_mol": {"ωB97M-V": 286.8, "PBE0-D3(BJ)": 281.5, "r²SCAN-D4": 277.4, "ωB97M(2)": 288.7, "CCSD(T)": 287.6}, "agreement": "The 5 values agree on its sign. They span 11 kJ/mol, or 4% of ωB97M-V's.", "its_parts_kJ_per_mol": {"ωB97M-V electronic energy": 302.6, "spin–orbit shift": 0.0, "PBE0-D3(BJ) zero-point energy": -16.0, "heating to 298 K": 0.1}, "PBE0-D3(BJ)_entropy_at_298_K_J_per_mol_K": 2, "ωB97M-V_Gibbs_energy_at_1_bar_kJ_per_mol": {"298 K": 286, "500 K": 285, "700 K": 285}, "D3(BJ)_dispersion's_part_of_PBE0's_value_kJ_per_mol": -1.7}, "saddle_in_PBE0-D3(BJ)": {"imaginary_wavenumber_cm⁻¹": 679, "breaking": [{"bond": "C–H", "length_Å": 1.786, "order": 0.25}, {"bond": "N–C", "length_Å": 1.564, "order": 0.85}], "forming": [{"bond": "N–H", "length_Å": 1.119, "order": 0.61}], "moving_hydrogen's_intrinsic_charge_e": 0.28, "centre's_intrinsic_charge_e": 1.53, "atoms_Å": "Be 0.000 0.000 0.000; C -2.214 1.908 1.988; C -2.225 0.613 1.263; N -0.739 0.142 1.391; C -0.551 -0.842 2.465; C 0.914 -1.085 2.755; H -0.603 1.146 1.866; H -2.373 2.781 1.356; H -2.849 1.946 2.871; H -2.837 -0.185 1.691; H -2.447 0.663 0.189; H -1.053 -1.772 2.192; H -1.053 -0.441 3.353; H 1.031 -1.797 3.573; H 1.435 -1.491 1.883; H 1.410 -0.156 3.043; C 2.149 1.752 -0.327; C 1.835 0.920 -1.553; N 0.728 0.025 -1.310; C 0.382 -0.810 -2.433; C -0.785 -1.718 -2.107; H 2.433 1.116 0.517; H 1.287 2.357 -0.027; H 2.978 2.435 -0.514; H 1.604 1.583 -2.399; H 2.726 0.347 -1.848; H 1.249 -1.417 -2.735; H 0.130 -0.187 -3.303; H -1.673 -1.135 -1.843; H -0.544 -2.378 -1.267; H -1.047 -2.350 -2.955"}}, "rates": {"method": "Transition-state theory for this one path, with no tunnelling or recrossing. It's capped where the step or its reverse would outrun the collisions of hard spheres 5 Å across. It's the forward rate alone, in the high-pressure limit, so a small molecule at a reactor's pressure can be far slower, and a surface far faster. The rates aren't checked against measurements, and an error of 10 kJ/mol changes one 8-fold at 300 °C. The methods share their entropies, whose error can be tenfold too, and isn't in the spread.", "200 °C": {"log10_of_the_rate_per_s": {"ωB97M-V": -18.5, "PBE0-D3(BJ)": -17.9, "r²SCAN-D4": -17.5, "ωB97M(2)": -18.7, "CCSD(T)": -18.6}, "spread_across_methods_in_powers_of_ten": 1.3, "in_ωB97M-V": {"set_by": "the saddle", "ΔH_kJ_per_mol": 287, "log10_of_the_prefactor_of_exp(−ΔH/RT)_per_s": 13.2}}, "300 °C": {"log10_of_the_rate_per_s": {"ωB97M-V": -12.9, "PBE0-D3(BJ)": -12.4, "r²SCAN-D4": -12.0, "ωB97M(2)": -13.1, "CCSD(T)": -13.0}, "spread_across_methods_in_powers_of_ten": 1.0, "in_ωB97M-V": {"set_by": "the saddle", "ΔH_kJ_per_mol": 287, "log10_of_the_prefactor_of_exp(−ΔH/RT)_per_s": 13.3}}, "400 °C": {"log10_of_the_rate_per_s": {"ωB97M-V": -8.9, "PBE0-D3(BJ)": -8.5, "r²SCAN-D4": -8.2, "ωB97M(2)": -9.1, "CCSD(T)": -9.0}, "spread_across_methods_in_powers_of_ten": 0.9, "in_ωB97M-V": {"set_by": "the saddle", "ΔH_kJ_per_mol": 287, "log10_of_the_prefactor_of_exp(−ΔH/RT)_per_s": 13.3}}}, "species": [{"species": "Be(NEt2)2", "name": "bis(diethylamido)beryllium", "formula": "C8H20BeN2", "spin": "singlet", "starts_relaxed": {"by the learned potential": 48, "by DFT, until clearly higher": 2}, "in_PBE0-D3(BJ)": {"bonds_to_the_centre": [{"ligand": "NEt2", "count": 2, "distances_Å": {"Be–N": 1.512}, "bond_order": 0.51, "relaxed_force_constant_N_per_m": 424, "ligand's_intrinsic_charge_e": -0.77}], "angles_degrees": {"N–Be–N": [177]}, "centre's_charge_e": {"intrinsic": 1.54, "Bader": 1.69}, "dipole_moment_D": 0.17, "highest_filled_level_eV": -5.96, "orbital_gap_eV": 5.76, "zero_point_energy_kJ_per_mol": 734.0, "entropy_at_298_K_J_per_mol_K": 510, "strongest_harmonic_infrared_bands_[cm⁻¹,km/mol]": [[1210, 182], [1364, 156], [1549, 237], [2961, 248], [2967, 243]], "atoms_Å": "Be 0.000 0.000 0.000; C -1.669 1.953 1.238; C -1.598 0.626 1.964; N -0.699 -0.291 1.309; C -0.504 -1.539 2.014; C -1.709 -2.470 1.998; H -0.686 2.429 1.196; H -2.023 1.820 0.212; H -2.354 2.640 1.738; H -1.267 0.795 3.001; H -2.613 0.210 2.037; H -0.224 -1.335 3.059; H 0.349 -2.062 1.570; H -1.486 -3.400 2.526; H -2.576 -2.016 2.481; H -1.988 -2.716 0.971; C 2.573 1.236 -0.048; C 2.025 0.846 -1.405; N 0.728 0.225 -1.309; C 0.190 -0.153 -2.591; C -1.169 -0.809 -2.470; H 2.671 0.361 0.601; H 1.915 1.953 0.450; H 3.558 1.695 -0.141; H 1.971 1.741 -2.045; H 2.735 0.167 -1.902; H 0.880 -0.840 -3.104; H 0.109 0.731 -3.244; H -1.891 -0.134 -2.002; H -1.114 -1.717 -1.863; H -1.559 -1.086 -3.451"}}, {"species": "Be(NHEt)(NEt2)", "name": "(diethylamido)(ethylamido)beryllium", "formula": "C6H16BeN2", "spin": "singlet", "starts_relaxed": {"by the learned potential": 44, "by DFT, until clearly higher": 3}, "in_PBE0-D3(BJ)": {"bonds_to_the_centre": [{"ligand": "NHEt", "count": 1, "distances_Å": {"Be–N": 1.511}, "bond_order": 0.53, "relaxed_force_constant_N_per_m": 428, "ligand's_intrinsic_charge_e": -0.77}, {"ligand": "NEt2", "count": 1, "distances_Å": {"Be–N": 1.515}, "bond_order": 0.52, "relaxed_force_constant_N_per_m": 418, "ligand's_intrinsic_charge_e": -0.78}], "angles_degrees": {"N–Be–N": [179]}, "centre's_charge_e": {"intrinsic": 1.55, "Bader": 1.69}, "dipole_moment_D": 0.18, "highest_filled_level_eV": -5.97, "orbital_gap_eV": 5.76, "zero_point_energy_kJ_per_mol": 586.5, "entropy_at_298_K_J_per_mol_K": 450, "strongest_harmonic_infrared_bands_[cm⁻¹,km/mol]": [[1368, 232], [1546, 196], [2964, 302], [2986, 97], [3126, 109]], "atoms_Å": "Be 0.000 0.000 0.000; C 1.896 0.424 -2.172; C 1.386 -0.994 -2.029; N 0.454 -1.102 -0.929; H 2.408 0.747 -1.262; H 1.070 1.118 -2.356; H 2.599 0.511 -3.002; H 0.915 -1.297 -2.974; H 2.244 -1.665 -1.885; H 0.106 -2.041 -0.822; C 1.409 0.540 2.425; C 0.196 1.412 2.181; N -0.468 1.091 0.942; C -1.616 1.924 0.690; C -2.295 1.583 -0.619; H 1.131 -0.516 2.469; H 2.146 0.661 1.627; H 1.893 0.798 3.368; H 0.504 2.470 2.180; H -0.504 1.306 3.025; H -2.342 1.830 1.513; H -1.316 2.985 0.678; H -3.164 2.221 -0.787; H -2.636 0.544 -0.626; H -1.612 1.718 -1.462"}}, {"species": "C2H4", "name": "ethylene", "formula": "C2H4", "smiles": "C=C", "spin": "singlet"}], "run_times": ["search over shapes, conformers and spins, with the learned potential OrbMol-v2, 3 runs (6 to 31 atoms): 14 to 359 s each on 4 vCPUs (AMD EPYC).", "PBE0-D3(BJ) relaxations and vibrations, in the DFT code (31 atoms): 299 s on 16 vCPUs (AMD EPYC).", "single points in four functionals, with PBE0's charges and bond orders, in the DFT code, 2 runs (31 atoms): 119 to 126 s each on 16 vCPUs (AMD EPYC).", "PBE0-D3(BJ) relaxations and vibrations, in the DFT code (25 atoms): 298 s on 8 vCPUs (AMD EPYC).", "single points in four functionals, with PBE0's charges and bond orders, in the DFT code (25 atoms): 77 s on 8 vCPUs (AMD EPYC).", "PBE0-D3(BJ) relaxations and vibrations, in the DFT code (6 atoms): 10 s on 4 vCPUs (AMD EPYC).", "single points in four functionals, with PBE0's charges and bond orders, in the DFT code (6 atoms): 17 s on 4 vCPUs (AMD EPYC).", "CCSD(T) in a triple-zeta basis, and MP2 in a quadruple-zeta one, in the DFT code, 2 runs (31 atoms): 37 to 38 s each on one H200.", "CCSD(T) in a triple-zeta basis, and MP2 in a quadruple-zeta one, in the DFT code (25 atoms): 506 s on 32 vCPUs (AMD EPYC).", "CCSD(T) in a triple-zeta basis, and MP2 in a quadruple-zeta one, in the DFT code (6 atoms): 5 s on 4 vCPUs (AMD EPYC).", "search for the saddle point, with the learned potential OrbMol-v2 (31 atoms): 1,623 s on 4 vCPUs (AMD EPYC).", "PBE0-D3(BJ) saddle search and vibrations, in the DFT code (31 atoms): 140 s on 16 vCPUs (AMD EPYC)."]}